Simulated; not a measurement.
{"formula": "BaInGaF6", "space_group": "P3m1", "property": "surface energy and band edges", "of": {"face": "(0 1 -1 1)", "terminations": ["2 F, with InF at 0.90 Å beneath it as cut", "2 F, with F at 0.98 Å beneath it as cut"]}, "method": {"name": "r²SCAN on a slab", "program": "dft"}, "notes": ["The slab's two sides differ, so its energy and stress are their means, and any pair of numbers is in the order of the terminations.", "The slab is bare and stoichiometric. A learned potential (PET-OMat) chose its cut.", "The remaining notes are on the crystal's structure and ground state.", "The gap of a halide in r²SCAN is typically 25 to 35% too narrow, by our tests."], "caution": "Some of these results are doubtful; see the notes after them.", "values": {"mean_surface_energy_J_per_m2": null, "ionisation_energy_eV": null, "electron_affinity_eV": null}, "structure": {"cell": {"a": 5.736, "c": 4.709}, "sites": [["Ba", "1a", 0, 0, 0], ["In", "1b", "1/3", "2/3", 0.4682], ["Ga", "1c", "2/3", "1/3", 0.6732], ["F", "3d", 0.5093, 0.4907, 0.9032], ["F", "3d", 0.8302, 0.1698, 0.4653]], "relaxed_in": "r²SCAN", "starting_structure": "a calculated one from the Alexandria database", "slab": {"atoms": 45, "thickness_A": 17.1, "surface_cell": {"a": 5.74, "b": 7.42, "gamma": 67.3}}}, "ground_state": {"method": "r²SCAN", "program": "dft", "energy_above_hull_meV_per_atom": 43, "magnetic_order": "none"}, "notes_on_the_results": {"notes": ["Those differ slightly, which adds to the error of any difference between the runs, and can by itself fail a check.", "As cut, the slab has an electric field inside, from a polar cut or from charge that passes between its sides, and it wasn't relaxed. Another termination of this face needn't have one. Such a field tilts a slab's levels, and makes its energy depend on its thickness. So its figures are unreliable, and none is given as a value.", "The cut breaks 12.7 Ba–F (2.76 to 3.03 Å) and 7.6 In–F (2.69 to 2.87 Å) bonds per nm², besides 5.1 In–F (3.18 Å) contacts, for the two new faces together."], "on_the_method": {"known_error": "None applies, since it gives no value."}}, "run_times": {"this_property": ["The learned potential PET-OMat, first guess at the structure, which DFT may not use (9 atoms): 11 s on 4 vCPUs (Intel Xeon).", "The learned potential PET-OMat, screening and relaxations of candidate slabs, 6 runs (at most 128 atoms): from 83 s (1 face) to 5.8 min (12 faces) on 16 vCPUs (Intel Xeon), summing to 13 min.", "r²SCAN single point, 18 runs: from 7 s (9 atoms, 1,400 k-points) to 3.3 min (72 atoms, 50 k-points, cell with vacuum) on 16 vCPUs, summing to 14 min.", "r²SCAN single point, 7 runs: from 7 s (9 atoms, 96 k-points) to 41 s (45 atoms, 16 k-points, cell with vacuum) on 4 vCPUs, summing to 92 s.", "r²SCAN single point, 2 runs (45 atoms, cell with vacuum): 65 s (20 k-points) and 3.5 min (120 k-points) on 16 vCPUs (AMD EPYC).", "r²SCAN relaxation in a fixed cell, 4 runs (6 k-points, cell with vacuum): from 43 s (54 atoms, 6 steps) to 2.1 min (81 atoms, 10 steps) on 16 vCPUs (AMD EPYC), summing to 4.7 min.", "r²SCAN single point with band energies, 2 runs (81 atoms, 9 k-points, bands at 17 k-points, cell with vacuum): 2.1 to 2.3 min each on 16 vCPUs (AMD EPYC).", "r²SCAN single point with band energies, 2 runs (9 atoms, bands at 1 k-point): 5 s (48 k-points) and 5 s (80 k-points) on 4 vCPUs (AMD EPYC).", "HSE06 single point (9 atoms, 48 k-points): 9 s on 16 vCPUs (AMD EPYC).", "HSE06 single point (54 atoms, 4 k-points, cell with vacuum): 54 s on 16 vCPUs (AMD EPYC).", "Together these used 11 vCPU-hours.", "These runs were for 8 cuts of its faces together."]}}